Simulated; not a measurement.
{"formula": "CsScMo2O8", "space_group": "P-3m1", "property": "point defect", "of": {"defect": "O vacancy", "site": ["O", "6i", 0.1662, 0.8338, 0.3464]}, "method": {"name": "HSE06 supercell at one k-point, with the atoms held where r²SCAN left them after a search in PBEsol, and corrected for its size", "program": "VASP 6.6.1, with our DFT code for the band gap and the permittivities, and pydefect 0.10.1 for the correction", "known_error": "Seven anion vacancies' levels were 0.5 eV from measured ones on average."}, "notes": ["Charges from +2 to 0 were calculated, in a supercell of 48 atoms whose images lie 10.0 Å apart. There, at one mean-value k-point, away from Γ, VASP relaxed nine defect structures with PBEsol, and then, with r²SCAN, the best at each charge that the defect held. A relaxation stops, often at its first step in the second functional, once it is predicted to gain under 4 meV more in the first or 8 meV in the second, and that gain is counted. One that runs out of steps may have up to 50 meV left. The size correction (after Kumagai and Oba) uses a static permittivity of 5.5 to 8.4 by axis. Of two sites it is on the one that is lowest at a charge of +2, by 2.57 eV in PBEsol. Its other charges were started only there, and on another site its levels may differ.", "In such a compound of Mo, HSE06's gap may be too wide as well as too narrow, and the levels' depths err with it.", "The remaining notes are on the crystal's structure and ground state.", "In a wide-gap oxide of Ti, V, Nb, Ta, Mo or W, the gap in r²SCAN is typically 0 to 15% below the measured edge of absorption, by our tests."], "caution": "Some of these results are doubtful; see the notes after them.", "structure": {"cell": {"a": 5.837, "c": 8.083}, "sites": [["Cs", "1a", 0, 0, 0], ["Sc", "1b", 0, 0, 0.5], ["Mo", "2d", "1/3", "2/3", 0.2777], ["O", "2d", "1/3", "2/3", 0.0646], ["O", "6i", 0.1662, 0.8338, 0.3464]], "relaxed_in": "r²SCAN", "starting_structure": "a calculated one from the Materials Cloud three-dimensional crystals database, as copied in the data set Massive Atomic Diversity"}, "values": {"host_band_gap_eV": 5.21, "stable_charges": [2, 1, 0], "further_charges_may_be_stable": true, "transition_levels": [{"charges": "+2/+1", "above_valence_band_eV": 2.92, "below_conduction_band_eV": 2.29}, {"charges": "+1/0", "above_valence_band_eV": 4.32, "below_conduction_band_eV": 0.88}]}, "ground_state": {"method": "r²SCAN", "program": "our DFT code", "energy_above_hull_meV_per_atom": 0, "magnetic_order": "none"}, "notes_on_the_results": {"notes": ["VASP then ran HSE06 on three of the defect's structures and on the perfect cell, with the atoms held. Those are the states that were stable in r²SCAN or might become so, and the hybrid hasn't tested any other charge. The valence-band top is the perfect cell's highest level, moved by r²SCAN's step from its k-point to the true top, and the gap of 5.2 eV is HSE06's by our DFT code.", "As the Fermi level rises through the gap, the defect's charge goes from +2 to +1, then 0. (+2/+1) lies 2.92 eV above the valence-band top and 2.29 eV below the conduction-band bottom. (+1/0) lies 4.32 eV above the valence-band top and 0.88 eV below the conduction-band bottom. No negative state was found to be stable in the gap.", "Counting from the valence-band top, the study from r²SCAN's energies, in the same gap, has (+2/+1) at 2.90 eV; (+1/0) at 4.36 eV.", "At a charge of +2, one O atom nearby moves 1.8 Å, to lie between two empty sites, and then has 1 Mo at 1.69 Å, while 2 other O atoms move 1.1 Å towards the site. At a charge of +1, with one unpaired electron and 83% of the atoms' spin on one Mo, one O atom nearby moves 2.7 Å, into the empty site (so that the vacancy is then on that atom's site), and then has 1 Mo at 1.81 Å and 1 Sc at 2.11 Å. At a charge of 0, its nearest Mo (at first 1.78 Å away) moves about 0.2 Å inwards, and its nearest Sc (at first 2.09 Å away) moves about 0.1 Å inwards.", "No run was made at a negative charge, since the search stops where PBEsol shows no level of the defect's own for more electrons, so such a state isn't ruled out.", "At a charge of +1 the vacancy has moved from the site that is named to a neighbouring one, which may be of another kind. Only the nearest neighbours are listed, so longer bonds may be left out."]}, "run_times": {"this_property": ["Our DFT code, r²SCAN single point (12 atoms, 48 k-points): 6 s on 4 vCPUs (AMD EPYC).", "Our DFT code, HSE06 single point (12 atoms, 36 k-points): 18 s on 16 vCPUs (AMD EPYC).", "Our DFT code, r²SCAN single point with band energies (12 atoms, 100 k-points, bands at 4 k-points): 7 s on 4 vCPUs (AMD EPYC).", "Our DFT code, r²SCAN DFPT Γ-point phonons, permittivity and Born charges with their ground state (12 atoms, 48 k-points, further k-points of its own for the field's response): 25 s on 16 vCPUs (AMD EPYC).", "pydefect, finite-size charge corrections, 9 runs: 2 to 7 s each on 4 vCPUs, summing to 31 s.", "Its runs, timed or not, include those on the perfect crystal, and the semilocal search for the defect's structures."]}}